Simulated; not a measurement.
{"formula": "KCuTiS3", "space_group": "P2_1/m", "property": "relaxed structure and formation energy", "method": {"name": "r²SCAN", "program": "dft", "known_error": "On compounds other than oxides and halides in our tests, it missed measured formation enthalpies by 0.06 eV per atom and volumes by 1.6% on average. Its competing phases and elements may have used any of our builds. Put on one zero, their energies agreed within 0.13 meV per atom in nine of ten, but about one magnetic run in fifty ended in another state."}, "notes": ["A learned potential took the relaxation's first steps, and DFT finished it. No distortion of lower symmetry was looked for, except any that an order of spins or orbitals brings, so the crystal may be unstable against one.", "The hull is built from a list of measured and predicted phases of these elements, in the same method. Most of those were relaxed by a learned potential and then loosely by DFT, which in a few left the potential's cell as it was.", "In our tests the cohesive energies of 22 transition metals missed by 0.4 eV per atom on average, and a compound carries its elements' errors in proportion.", "A label such as S1 counts that element's sites, in the structure's order.", "The formation energy is relative to bcc K, fcc Cu, ω-Ti (lower in r²SCAN than its usual form) and orthorhombic S₈.", "r²SCAN puts Cu's and Ag's filled d levels too high, so such a compound's gap is typically 0.6 to 1.1 eV too narrow, and can close."], "caution": "Some of these results are doubtful; see the notes after them.", "values": {"formation_energy_eV_per_atom": -1.306, "energy_above_hull_meV_per_atom": 0, "cohesive_energy_eV_per_atom": 4.35, "band_gap_eV": 0.28, "gap_is_direct": false, "least_direct_gap_eV": 0.35, "density_g_per_cm3": 3.3, "volume_Å3_per_atom": 20.71, "magnetic_order": "none", "dimensions_of_bonding": 3, "is_polar": false, "nearest_neighbours_Å": {"Cu–S": 2.24, "Ti–S": 2.38, "K–S": 3.15}, "neighbours": {"K": "7 S (2 at 3.15, 4 at 3.24 and 1 at 3.31 Å)", "Cu": "4 S (1 at 2.24, 2 at 2.31 and 1 at 2.41 Å), 2 Cu at 2.59 Å and 2 Ti at 2.88 Å [CuS₄ tetrahedron, angles 103 to 113°]", "Ti": "6 S at 2.38 to 2.52 Å and 2 Cu at 2.88 Å [TiS₆ octahedron, angles 82 to 100°]", "S1": "1 Cu at 2.24 Å, 2 Ti at 2.47 Å and 3 K (2 at 3.24 and 1 at 3.31 Å)", "S2": "3 Ti (2 at 2.48 and 1 at 2.52 Å) and 2 K at 3.15 Å", "S3": "3 Cu (2 at 2.31 and 1 at 2.41 Å), 1 Ti at 2.38 Å and 2 K at 3.24 Å"}, "shortest_distances_of_other_pairs_Å": {"K–K": 3.62, "Ti–Ti": 3.62, "K–Cu": 3.72}, "lowest_mixture_of_other_formulas": [{"formula": "K2Cu2TiS4", "space_group": "P4_2/mcm", "share_of_atoms": 0.7, "formation_energy_eV_per_atom": -1.237, "structure_is_from": "the Materials Project"}, {"formula": "KTi8S16", "space_group": "P-3m1", "share_of_atoms": 0.278, "formation_energy_eV_per_atom": -1.552, "structure_is_by_analogy": true}, {"formula": "CuS", "space_group": "R-3m", "share_of_atoms": 0.022, "formation_energy_eV_per_atom": -0.293, "structure_is_from": "our own calculations"}], "energy_above_that_mixture_meV_per_atom": -3}, "structure": {"cell": {"a": 8.223, "b": 3.621, "c": 9.027, "beta": 112.39}, "sites": [["K", "2e", 0.2298, 0.25, 0.2571], ["Cu", "2e", 0.0823, 0.25, 0.6044], ["Ti", "2e", 0.686, 0.25, 0.1618], ["S", "2e", 0.1231, 0.25, 0.8649], ["S", "2e", 0.5291, 0.25, 0.8608], ["S", "2e", 0.7714, 0.25, 0.4451]], "relaxed_in": "r²SCAN", "before_relaxation": {"source": "a calculated one from the Alexandria database", "space_group": "P2_1/m", "cell": {"a": 8.276, "b": 3.635, "c": 9.133, "beta": 112.85}, "sites": [["K", "2e", 0.2312, 0.25, 0.257], ["Cu", "2e", 0.0839, 0.25, 0.6054], ["Ti", "2e", 0.686, 0.25, 0.162], ["S", "2e", 0.1238, 0.25, 0.8646], ["S", "2e", 0.5291, 0.25, 0.8626], ["S", "2e", 0.7698, 0.25, 0.4442]]}}, "notes_on_the_results": {"notes": ["With a gap as narrow as this crystal's, r²SCAN can put the wrong valley lowest, as it does in Ge.", "Through its 4 S, Cu shares edges with 2 Cu and 2 Ti, and corners with 2 Cu (Cu–S–Cu 103°) and 1 Ti. Through its 6 S, Ti shares edges with 2 Cu and 4 Ti, and a corner with 1 Cu. That count leaves out K.", "The CuS in the mixture lies 8 meV per atom below a measured form, which is in space group P6_3/mmc (COD 9009723).", "Another structure of this formula, one built by analogy with a form of NaCuTiS₃, in space group Pnma, lies 2 meV per atom below the crystal, which counts as a tie, and has nearly the same volume.", "No moments survive from a start with parallel spins.", "The band gap is indirect, from Γ to the zone-boundary point k = (0, 0, 0.5). The least direct gap lies at Γ. Here k is in the reciprocal axes of the conventional cell."]}, "run_times": {"relaxation_and_ground_state": ["The learned potential PET-MAD, first guess at the structure, which DFT may not use (12 atoms): 11 s on 4 vCPUs (AMD EPYC).", "r²SCAN single point, 5 runs (12 atoms): from 9 s (48 k-points, light settings) to 19 s (144 k-points) on 4 vCPUs, summing to 67 s.", "r²SCAN relaxation (12 atoms, 72 k-points, 5 steps): 9 s on 16 vCPUs (Intel Xeon).", "r²SCAN single point with band energies (12 atoms, 100 k-points, bands at 165 k-points): 9 s on 16 vCPUs (Intel Xeon).", "r²SCAN single point with band energies (12 atoms, 100 k-points, bands at 21 k-points): 18 s on 4 vCPUs (Intel Xeon).", "Together these used 11 vCPU-minutes."]}}